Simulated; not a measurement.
{"formula": "BaPtZn2", "space_group": "Cmcm", "property": "relaxed structure and formation energy", "method": {"name": "r²SCAN", "program": "our DFT code", "known_error": "On alloys and other crystals with few anions or none in our tests, it missed measured formation enthalpies by 0.05 eV per atom and volumes by 1.5% on average. Its competing phases and elements may have used one too. Put on one zero, their energies agreed within 0.13 meV per atom in nine of ten, but about one magnetic run in fifty ended in another state."}, "notes": ["A learned potential took the relaxation's first steps, and DFT finished it. No distortion of lower symmetry was looked for, except any that an order of spins or orbitals brings, so the crystal may be unstable against one.", "The values with spin–orbit coupling rest on a further run, with no atom moved. All the others leave it out. In our tests on six compounds, our DFT code and VASP differed by 0.01 eV per atom on average in the coupling's effect on the formation energy.", "The hull is built from a list of measured and predicted phases of these elements, in the same method. Most of those were relaxed by a learned potential and then loosely by DFT, which in a few left the potential's cell as it was.", "In our tests the cohesive energies of 22 transition metals missed by 0.4 eV per atom on average, and a compound carries its elements' errors in proportion.", "The states at the Fermi level are averaged over about 0.1 eV.", "The formation energy is relative to bcc Ba, fcc Pt and hcp Zn.", "Our list of phases has no other structure of this formula, so none was compared."], "structure": {"cell": {"a": 4.223, "b": 11.64, "c": 7.611}, "sites": [["Ba", "4c", 0, 0.0495, 0.25], ["Pt", "4c", 0, 0.7804, 0.25], ["Zn", "8f", 0, 0.3152, 0.061]], "relaxed_in": "r²SCAN", "before_relaxation": {"source": "a calculated one, made by putting other elements into a structure from the Materials Project or the Crystallography Open Database and relaxing it with the learned potential PET-OMat", "space_group": "Cmcm", "cell": {"a": 4.236, "b": 11.767, "c": 7.796}, "sites": [["Ba", "4c", 0, 0.0493, 0.25], ["Pt", "4c", 0, 0.773, 0.25], ["Zn", "8f", 0, 0.3179, 0.0625]]}}, "values": {"formation_energy_eV_per_atom": -0.603, "energy_above_hull_meV_per_atom": 0, "cohesive_energy_eV_per_atom": 3.27, "band_gap_eV": 0.0, "states_at_fermi_level_per_eV_per_atom": 0.44, "unenhanced_sommerfeld_coefficient_mJ_per_K2_per_mol_of_atoms": 1.03, "density_g_per_cm3": 8.22, "volume_Å3_per_atom": 23.38, "magnetic_order": "none", "formation_energy_with_spin_orbit_eV_per_atom": -0.583, "band_gap_with_spin_orbit_eV": 0.0, "states_at_fermi_level_with_spin_orbit_per_eV_per_atom": 0.43, "dimensions_of_bonding": 3, "is_polar": false, "nearest_neighbours_Å": {"Pt–Zn": 2.59, "Ba–Pt": 3.13}, "neighbours": {"Ba": "3 Pt (1 at 3.13 and 2 at 3.42 Å), 10 Zn (2 at 3.41, 4 at 3.54 and 4 at 3.74 Å) and 2 Ba at 3.98 Å", "Pt": "6 Zn (4 at 2.59 and 2 at 2.62 Å) and 3 Ba (1 at 3.13 and 2 at 3.42 Å)", "Zn": "3 Pt (2 at 2.59 and 1 at 2.62 Å), 3 Zn (2 at 2.76 and 1 at 2.88 Å) and 5 Ba (1 at 3.41, 2 at 3.54 and 2 at 3.74 Å)"}, "lowest_mixture_of_other_formulas": [{"formula": "BaPtZn", "space_group": "P6_3/mmc", "share_of_atoms": 0.625, "formation_energy_eV_per_atom": -0.738, "structure_is_from": "OQMD"}, {"formula": "BaPt2Zn9", "space_group": "I4_1/amd", "share_of_atoms": 0.25, "formation_energy_eV_per_atom": -0.422, "structure_is_from": "Alexandria"}, {"formula": "BaZn5", "space_group": "Cmcm", "share_of_atoms": 0.125, "formation_energy_eV_per_atom": -0.26, "structure_is_from": "the Materials Project"}], "energy_above_that_mixture_meV_per_atom": -3}, "notes_on_the_results": {"notes": ["The relaxed crystal is itself among the listed phases, one built by analogy with a form of BaPtCd₂.", "No lower state came from starting with parallel spins."]}, "run_times": {"relaxation_and_ground_state": ["The learned potential PET-MAD, first guess at the structure, which DFT may not use (8 atoms): 13 s on 4 vCPUs (Intel Xeon).", "Our DFT code, r²SCAN single point, 5 runs (8 atoms): from 18 s (162 k-points, light settings) to 37 s (540 k-points) on 4 vCPUs (AMD EPYC), summing to 2.1 min.", "Our DFT code, r²SCAN relaxation (8 atoms, 240 k-points, 5 steps): 10 s on 16 vCPUs (AMD EPYC).", "Our DFT code, r²SCAN single point with band energies (8 atoms, 240 k-points, bands at 217 k-points): 16 s on 16 vCPUs (AMD EPYC).", "Our DFT code, r²SCAN single point with density of states (8 atoms, 108 k-points, 864-point k-mesh for the density of states): 29 s on 4 vCPUs (AMD EPYC).", "Our DFT code, r²SCAN+SOC single point with density of states (8 atoms, 108 k-points, 864-point k-mesh for the density of states): 33 s on 16 vCPUs (AMD EPYC).", "Together these used 27 vCPU-minutes."]}}